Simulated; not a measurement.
{"material": "amorphous As₄₉Sb₁₆S₂₂Se₁₃", "family": "infrared chalcogenide glasses", "design": {"base": "As", "second": "Se", "second_percent": 13, "third": "S", "third_percent": 22, "fourth": "Sb", "fourth_percent": 16}, "nominal_atomic_percent": {"As": 49.0, "S": 22.0, "Sb": 16.0, "Se": 13.0}, "method": "One cell of this glass, which learned potentials quenched from the melt and DFT then relaxed. One cell's values scatter about the glass's. The melts were cooled under a load, which was chosen to bring six trial glasses near their measured densities. So fast a quench leaves more disorder than a real glass has, and the composition may really crystallise or unmix. VASP then calculated the cells in r²SCAN+rVV10 at one k-point, without spin. A cell counts as relaxed if no force is over 0.15 eV/Å. A learned potential proposes how the ions follow a strain or a field, and directions in which it slides are pinned. That can leave one cell's modulus a fifth too high. The moduli are Voigt's averages, an upper bound. Neighbours are counted within 0.4 Å of the sum of their covalent radii but not across four-membered rings, and their means are over the atoms. The mean bond length averages each kind of bond's median. The formation energy is from the elements' crystals and molecules, whose runs had their own cutoff and k-meshes, with no correction. The electrons' responses are plain r²SCAN's. The spectrum is of independent electrons on a finer mesh, with the empty bands raised by HSE06's shift. Tauc's line is fitted where α is 100,000 to 400,000 per cm. The index is at 1550 nm, from that spectrum alone. The index leaves out the defects' absorption, below the Tauc gap or under 0.25 eV in r²SCAN. A nearly gapless cell's index can be a fifth from the others'.", "check_against_measurements": {"summary": "Against measurements on chalcogenide films and glasses, this method's mean error, and its root-mean-square error in a change, were: density 3% low and 4% (32 cases, and 1 with no value); Young's modulus 14% low and 20% (32 cases); index 7% high and 11% (18 cases); dielectric constant κ 4% high and 24% (8 cases, and 2 with no value); Tauc gap 22% low and 29% (27 cases). Over amorphous materials of all sorts, they were 1% high and 2% for 50 bond lengths, and 1% high and 13% for 53 coordination numbers. Between like materials the Tauc gap did no better than predicting no change. There were too few cases to judge dielectric constant κ. No formation energy or thermal conductivity was compared.", "properties": {"density": {"bar": "met", "least_change_taken_as_resolved": "10%"}, "Young's modulus": {"bar": "missed, with an error in a change of 20%, against a bar of 13% and 44% for predicting no change", "least_change_taken_as_resolved": "22%"}, "refractive index": {"bar": "missed, with an error in a change of 11%, against a bar of 3.5% and 22% for predicting no change", "least_change_taken_as_resolved": "13%"}, "mean bond length": {"bar": "missed, with an error in a change of 2.7% among films, against a bar of 2% and 22% for predicting no change", "least_change_taken_as_resolved": "4%"}, "mean coordination number": {"bar": "missed, with an error in a change of 13% (15% among films), against a bar of 10% and 69% for predicting no change", "least_change_taken_as_resolved": "17%"}}, "failed": {"Tauc gap, between like materials": "an error in a change of 29%, against a bar of 9% and 24% for predicting no change"}}, "atoms_in_the_cell": {"As": 50, "S": 22, "Sb": 16, "Se": 13}, "density_g_per_cm3": 4.491, "youngs_modulus_gpa": 19.718, "mean_coordination": 2.752, "mean_bond_length_angstrom": 2.495, "formation_energy_ev_per_atom": -0.014, "static_dielectric_constant": 19.525, "refractive_index": 3.351, "tauc_gap_ev": 1.174, "bulk_modulus_gpa": 17.442, "shear_modulus_gpa": 7.517, "electronic_dielectric_constant": 10.378, "hse06_gap_between_levels_at_gamma_ev": 1.033, "failures": [], "structure_from_the_learned_potential": {"cubic_cell_side_angstrom": 14.116, "positions_angstrom": {"As": [[6.972, 9.737, 2.488], [4.689, 11.313, 11.757], [3.418, 9.116, 2.046], [9.764, 13.031, 3.265], [12.06, 9.793, 2.869], [7.88, 12.426, 13.677], [2.971, 11.542, 2.057], [4.696, 5.491, 11.486], [1.553, 3.501, 11.709], [13.857, 8.446, 1.694], [2.641, 5.012, 10.06], [5.835, 11.032, 13.961], [11.47, 7.001, 4.395], [11.548, 11.039, 13.529], [10.369, 0.248, 11.536], [5.077, 8.907, 3.877], [3.698, 3.684, 12.853], [10.101, 8.208, 2.649], [10.968, 10.277, 6.23], [6.612, 8.726, 13.229], [12.109, 12.319, 2.883], [3.343, 0.599, 13.854], [4.812, 1.571, 12.067], [8.397, 11.37, 11.485], [2.808, 12.67, 12.592], [1.406, 8.751, 3.52], [12.052, 9.999, 8.519], [7.004, 12.089, 5.49], [11.604, 5.938, 11.182], [9.134, 4.594, 2.16], [12.162, 13.127, 0.541], [7.211, 4.691, 0.567], [12.184, 12.459, 6.021], [4.744, 10.983, 5.16], [0.973, 11.195, 3.521], [9.965, 13.574, 5.754], [7.708, 2.3, 14.089], [8.531, 5.059, 5.635], [10.783, 11.922, 11.329], [8.391, 5.36, 12.621], [11.0, 4.117, 0.628], [9.389, 10.74, 0.579], [1.434, 11.371, 0.061], [12.589, 2.672, 5.73], [8.95, 9.264, 12.744], [12.764, 9.041, 5.147], [8.288, 2.289, 2.393], [10.217, 1.873, 5.2], [10.512, 1.273, 2.8], [9.675, 3.218, 12.868]], "S": [[6.899, 7.876, 1.202], [1.282, 3.412, 1.474], [6.632, 13.885, 4.2], [6.677, 7.675, 9.454], [2.496, 11.739, 9.022], [1.593, 11.312, 5.662], [6.056, 4.065, 10.444], [9.267, 6.812, 6.95], [4.316, 6.132, 7.496], [3.607, 1.152, 10.217], [14.079, 10.754, 11.138], [2.959, 5.644, 4.324], [12.912, 1.32, 7.528], [7.296, 0.342, 9.073], [13.867, 8.948, 7.879], [2.184, 6.561, 13.997], [8.589, 9.135, 4.008], [12.172, 4.536, 6.817], [3.913, 0.131, 6.404], [7.281, 4.043, 7.194], [0.285, 13.337, 0.3], [6.731, 5.903, 4.476]], "Sb": [[10.578, 6.55, 13.63], [1.532, 13.708, 6.399], [8.439, 5.966, 9.161], [0.24, 5.263, 13.274], [9.722, 0.29, 8.886], [3.261, 4.733, 1.227], [5.147, 4.511, 5.757], [1.727, 3.071, 4.106], [4.166, 14.04, 3.832], [6.192, 12.45, 8.077], [0.955, 12.942, 10.519], [1.619, 9.522, 9.761], [6.855, 8.657, 7.21], [4.181, 3.21, 8.802], [12.409, 3.11, 9.154], [2.015, 5.884, 6.609]], "Se": [[0.939, 0.411, 3.995], [12.545, 1.108, 11.221], [12.567, 12.407, 8.392], [13.767, 6.985, 11.344], [1.815, 3.325, 7.057], [9.845, 2.881, 8.971], [10.393, 7.627, 10.059], [4.22, 2.505, 3.466], [8.188, 10.696, 8.216], [4.46, 9.852, 7.26], [3.441, 9.335, 11.985], [5.203, 14.067, 0.996], [13.007, 6.379, 2.64]]}}, "structure_relaxed_by_dft": {"cubic_cell_side_angstrom": 14.003, "positions_angstrom": {"As": [[6.827, 9.651, 2.681], [4.606, 11.334, 11.828], [3.371, 9.136, 1.924], [9.561, 12.921, 3.09], [11.815, 9.668, 2.815], [7.893, 12.172, 13.742], [2.761, 11.537, 2.031], [4.741, 5.4, 11.328], [1.632, 3.352, 11.713], [13.626, 8.486, 1.52], [2.669, 4.831, 9.979], [5.736, 10.928, 0.028], [11.432, 6.786, 4.279], [11.427, 10.736, 13.262], [10.29, 0.017, 11.397], [4.801, 8.862, 3.95], [3.751, 3.707, 12.845], [9.911, 7.937, 2.606], [10.822, 9.891, 6.331], [6.303, 8.615, 13.253], [11.942, 12.18, 2.719], [3.371, 0.703, 0.045], [4.885, 1.576, 12.201], [8.094, 11.246, 11.452], [2.747, 12.723, 12.684], [1.343, 8.605, 3.327], [12.204, 9.855, 8.507], [7.265, 12.536, 5.63], [11.691, 5.894, 10.86], [9.098, 4.723, 2.018], [11.854, 12.9, 0.361], [7.241, 4.77, 0.331], [11.853, 12.115, 5.986], [4.463, 10.917, 5.335], [0.949, 11.04, 3.658], [9.692, 13.409, 5.567], [7.785, 2.371, 13.801], [8.3, 4.922, 5.395], [10.521, 11.566, 11.077], [8.539, 5.302, 12.29], [11.024, 4.234, 0.572], [9.316, 10.285, 0.455], [1.247, 11.3, 0.044], [12.316, 2.649, 5.624], [8.618, 9.023, 12.457], [12.642, 8.873, 5.006], [8.208, 2.39, 2.235], [9.905, 1.865, 5.114], [10.37, 1.279, 2.728], [9.848, 3.207, 12.663]], "S": [[6.653, 7.813, 1.357], [1.142, 3.634, 1.296], [6.716, 0.356, 4.414], [6.752, 7.601, 9.284], [2.679, 11.718, 9.101], [2.145, 11.071, 5.6], [6.127, 3.886, 10.393], [9.129, 6.717, 6.636], [4.231, 5.997, 7.524], [3.745, 1.031, 10.315], [13.949, 10.97, 11.007], [2.807, 5.619, 4.432], [12.694, 1.215, 7.348], [7.217, 0.446, 9.328], [0.104, 9.14, 7.666], [2.133, 6.661, 13.807], [8.445, 8.745, 4.078], [12.032, 4.477, 6.83], [3.98, 0.305, 6.486], [7.186, 3.871, 7.022], [0.088, 13.276, 0.246], [6.457, 5.759, 4.329]], "Sb": [[10.681, 6.581, 13.294], [1.699, 13.639, 6.582], [8.53, 5.911, 8.916], [0.264, 5.204, 13.126], [9.606, 0.287, 8.813], [3.149, 4.907, 1.255], [4.963, 4.365, 5.714], [1.529, 3.023, 4.219], [4.334, 13.977, 3.78], [6.186, 12.565, 8.132], [1.111, 13.101, 10.469], [1.654, 9.558, 9.812], [6.967, 8.738, 7.122], [4.316, 3.009, 8.834], [12.391, 3.016, 9.051], [1.916, 5.827, 6.712]], "Se": [[0.89, 0.359, 4.228], [12.505, 0.839, 11.094], [12.454, 12.319, 8.254], [13.868, 6.882, 10.991], [1.723, 3.193, 6.934], [9.814, 2.848, 9.095], [10.529, 7.563, 9.611], [3.972, 2.506, 3.315], [8.238, 10.816, 8.163], [4.515, 9.71, 7.426], [3.296, 9.405, 12.199], [5.354, 0.026, 1.165], [12.93, 6.325, 2.445]]}}, "run_times": ["melt and quench on a learned NEP in LAMMPS, and an anneal on PET-MAD-S 1.6, 6 runs (99 to 101 atoms): 826 to 1,310 s each on 4 vCPUs (AMD EPYC, Intel Xeon).", "r²SCAN+rVV10 relaxation in VASP, 6 runs (99 to 101 atoms): 473 to 944 s each on 16 vCPUs (AMD EPYC, Intel Xeon).", "r²SCAN response to a field in VASP, with no result: 4,460 s on 16 vCPUs (AMD EPYC).", "r²SCAN+rVV10 elastic constants in VASP, 6 runs (99 to 101 atoms): 581 to 1,004 s each on 16 vCPUs (AMD EPYC, Intel Xeon).", "HSE06 levels in VASP, 4 runs (99 to 101 atoms): 143 to 233 s each on 16 vCPUs (AMD EPYC, Intel Xeon).", "r²SCAN optical spectrum in VASP, 4 runs (99 to 101 atoms): 532 to 679 s each on 16 vCPUs (AMD EPYC, Intel Xeon).", "r²SCAN response to a field in VASP, 3 runs (99 to 101 atoms): 2,484 to 4,736 s each on 16 vCPUs (AMD EPYC).", "r²SCAN+rVV10 force constants in VASP, 2 runs (101 atoms): 449 to 452 s each on 16 vCPUs (Intel Xeon)."]}